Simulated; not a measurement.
{"formula": "ThRh4B4", "space_group": "P4_2/nmc", "property": "surface energy and work function", "of": {"face": "(0 0 1)", "termination": "half a plane of Th, with Rh2B2 at 1.12 Å beneath it as cut"}, "method": {"name": "r²SCAN on a slab", "program": "dft", "known_error": "In our r²SCAN tests, work functions were 0.2 eV too low on average and up to 0.7 (37 faces of 16 crystals), and five elements' mean surface energies within 21% of measurement; compounds' are untested."}, "notes": ["The surface stress is rough: in our test on one face of a metal, it went from 0.8 to 1.9 N/m with the mesh and the thickness.", "The cut leaves half of one plane on each side, and a face that ends in a whole plane can have very different values.", "The cut breaks 20.9 Th–B (3.05 to 3.17 Å), 20.9 Th–Rh (3.00 to 3.19 Å), 13.9 Rh–B (2.29 Å) and 13.9 Rh–Rh (2.90 Å) bonds per nm², for the two new faces together.", "The slab is bare and stoichiometric. A learned potential (PET-OMat) chose its cut and starting positions, from which r²SCAN relaxed it. A reconstruction may have been missed, and no other thickness was tried.", "The values leave out spin–orbit coupling."], "values": {"surface_energy_J_per_m2": 1.74, "work_function_eV": 3.29, "tensile_surface_stress_averaged_over_directions_N_per_m": 2.1, "outer_atoms_move_out_from_slab_middle_A": {"Th": -0.29}}, "structure": {"origin_choice": 2, "cell": {"a": 5.362, "c": 7.549}, "sites": [["Th", "2a", 0.75, 0.25, 0.75], ["Rh", "8g", 0.25, 0.0008, 0.6054], ["B", "8g", 0.25, 0.0827, 0.9028]], "relaxed_in": "r²SCAN", "starting_structure": "a calculated one from the Materials Project", "slab": {"atoms": 72, "thickness_A": 15.1, "surface_cell": {"a": 7.58, "b": 7.58, "gamma": 90.0}}}, "ground_state": {"method": "r²SCAN", "program": "dft", "energy_above_hull_meV_per_atom": 46, "magnetic_order": "none"}, "notes_on_the_results": {"notes": ["Another cut of this face gives 1.7 J/m², as the mean of its two sides."]}, "run_times": {"this_property": ["The learned potential PET-OMat, first guess at the structure, which DFT may not use (18 atoms): 11 s on 4 vCPUs (AMD EPYC).", "The learned potential PET-OMat, screening and relaxations of candidate slabs, 4 runs: from 78 s (at most 112 atoms, 1 face) to 5.0 min (at most 112 atoms, 12 faces) on 16 vCPUs (AMD EPYC), summing to 12 min.", "r²SCAN relaxation in a fixed cell, 6 runs (cell with vacuum): from 63 s (36 atoms, 49 k-points, 7 steps) to 2.8 min (72 atoms, 25 k-points, 6 steps) on 16 vCPUs (Intel Xeon), summing to 12 min.", "r²SCAN single point, 11 runs: from 19 s (36 atoms, 576 k-points) to 2.5 min (72 atoms, 44 k-points, cell with vacuum) on 16 vCPUs, summing to 11 min.", "Together these used 9.5 vCPU-hours.", "These runs were for 6 cuts of its faces together."]}}